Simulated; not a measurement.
{"formula": "ScAlO3", "space_group": "R-3", "property": "Seebeck coefficient against doping and temperature", "of": {"carriers": "electrons"}, "method": {"name": "Boltzmann equation at a constant relaxation time, on HSE06's bands with spin–orbit coupling, as our own script fitted them to its levels and r²SCAN's", "program": "The DFT code and BoltzTraP2 26.3.1", "known_error": "In our only tests with gaps over 1 eV in r²SCAN, on three oxides and TiCoSb, whose gaps reach 2.2 eV, it fell short of all 14 measured coefficients, typically by a third."}, "notes": ["BoltzTraP2 interpolated the bands from 354 k-points that symmetry leaves distinct, and misses further points near the edges by about 2 meV.", "Each mass is that of one parabolic band with as many electrons and the same conductivity or Seebeck coefficient.", "The values without an axis are for grains of all orientations side by side.", "While one sign of carrier conducts, the coefficient depends on how the relaxation time changes with energy, and not on its length. The second set of values has scattering in proportion to the density of states, which in doped crystals missed measurements by more, nearly always falling short, and sometimes had the wrong sign.", "Doping only moves the Fermi level in the static crystal's bands, which is crude at 10²¹ per cm³. Phonon drag and polarons are left out, and whether the crystal can be so doped or so heated isn't calculated.", "The remaining notes are on the crystal's structure and ground state.", "The gap in r²SCAN is typically 20 to 30% too narrow, by our tests."], "caution": "Some of these results are doubtful; see the notes after them.", "structure": {"cell": {"a": 5.031, "c": 13.729}, "sites": [["Sc", "6c", 0, 0, 0.1382], ["Al", "6c", 0, 0, 0.347], ["O", "18f", 0.0189, 0.3776, 0.9221]], "relaxed_in": "r²SCAN", "starting_structure": "a calculated one from the Open Quantum Materials Database"}, "values": {"net_doping_per_cm3": [1e+18, 1e+19, 1e+20, 1e+21], "seebeck_coefficient_microvolt_per_K": {"300 K": [-763, -564, -367, -173], "600 K": [-829, -631, -432, -236], "900 K": [-866, -668, -469, -272]}, "seebeck_coefficient_with_scattering_by_density_of_states_microvolt_per_K": {"300 K": [-732, -533, -336, -146], "600 K": [-806, -608, -410, -216], "900 K": [-848, -650, -452, -255]}, "seebeck_coefficient_by_axis_microvolt_per_K": {"a": {"300 K": [-766, -567, -369, -176], "600 K": [-834, -636, -437, -240], "900 K": [-871, -672, -474, -277]}, "c": {"300 K": [-754, -555, -357, -163], "600 K": [-811, -613, -415, -217], "900 K": [-845, -647, -448, -250]}}, "conductivity_over_relaxation_time_1e18_per_ohm_m_s": {"300 K": [0.01, 0.1, 1.0, 10], "600 K": [0.0093, 0.093, 0.92, 9.0], "900 K": [0.0083, 0.083, 0.83, 8.1]}, "conductivity_over_relaxation_time_by_axis_1e18_per_ohm_m_s": {"a": {"300 K": [0.012, 0.12, 1.2, 12], "600 K": [0.011, 0.11, 1.1, 11], "900 K": [0.01, 0.1, 1.0, 9.8]}, "c": {"300 K": [0.0074, 0.074, 0.74, 7.0], "600 K": [0.0059, 0.059, 0.58, 5.6], "900 K": [0.0048, 0.048, 0.48, 4.6]}}, "fermi_level_above_the_conduction_band_bottom_eV": {"300 K": [-0.17, -0.11, -0.05, 0.02], "600 K": [-0.39, -0.27, -0.15, -0.02], "900 K": [-0.63, -0.45, -0.27, -0.08]}, "conductivity_mass_in_electron_masses": {"300 K": [2.7, 2.7, 2.7, 2.7], "600 K": [3.0, 3.0, 3.1, 3.1], "900 K": [3.4, 3.4, 3.4, 3.5]}, "seebeck_mass_in_electron_masses": {"300 K": [8.1, 8.1, 8.0, 7.6], "600 K": [6.7, 6.7, 6.7, 6.5], "900 K": [6.0, 6.0, 6.0, 5.8]}, "highest_power_factor_over_relaxation_time_1e10_W_per_m_K2_s": {"300 K": 31, "600 K": 50, "900 K": 60}, "doping_at_that_power_factor_per_cm3": {"300 K": 1e+21, "600 K": 1e+21, "900 K": 1e+21}, "seebeck_coefficient_at_that_power_factor_microvolt_per_K": {"300 K": -173, "600 K": -236, "900 K": -272}, "gap_of_these_bands_eV": 6.37}, "ground_state": {"method": "r²SCAN", "program": "dft", "energy_above_hull_meV_per_atom": 70, "magnetic_order": "none"}, "notes_on_the_results": {"notes": ["The bands are r²SCAN's, corrected by a fit to HSE06's own levels at 57 k-points. Near the edges the fit misses a point that is left out of it by about 3 meV, on average.", "The bands have a gap of 6.37 eV, against a gap of 5.04 eV in r²SCAN with spin–orbit coupling.", "Within 0.3 eV of their bottom, the conduction bands have minima at the zone-boundary point k = (0, 0.5, 1) (3 valleys) and at a point near k = (0.3, 0.31, 0.8) (2 valleys, 0.20 eV higher). Here k is in the reciprocal axes of the conventional cell. Valleys with a barrier of under 15 meV between them count as one.", "The highest power factor is sought among the dopings of 10¹⁷ to 10²¹ per cm³ that give the coefficient the carriers' own sign, and leave the Fermi level within 0.5 eV of the gap. At 300, 600 and 900 K it is still rising at one of those limits.", "The remaining notes are on the crystal's structure and ground state.", "Another structure of this formula, a measured one (COD 1544886) in space group Pnma, lies 55 meV per atom below the crystal."]}, "run_times": {"this_property": ["r²SCAN+SOC single point with band energies, 6 runs (10 atoms, 98 k-points): from 4 s (bands at 14 k-points) to 31 s (bands at 151 k-points) on 16 vCPUs (Intel Xeon), summing to 83 s.", "Gaussian-process model of a hybrid's correction to the bands, 3 runs: 2 s each on 4 vCPUs (Intel Xeon), summing to 6 s.", "HSE06+SOC single point with band energies, 2 runs (10 atoms, 4×4×4 k-mesh, light settings): 64 s (bands at 19 k-points) and 1.7 min (bands at 24 k-points) on 16 vCPUs (Intel Xeon).", "BoltzTraP2, band interpolation and Boltzmann transport (10 atoms, 10 bands, 354 irreducible k-points): 10 s on 4 vCPUs (Intel Xeon).", "BoltzTraP2, band interpolation and search for valleys (10 atoms, 10 bands, 354 irreducible k-points): 5 s on 4 vCPUs (Intel Xeon).", "Together these used 67 vCPU-minutes."]}}